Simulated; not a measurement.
{"formula": "Ag2CdSiSeS3", "space_group": "Cm", "property": "vacancy", "of": {"defect": "Ag vacancy", "charge": 0}, "method": {"name": "r²SCAN supercell, relaxed in a fixed cell", "program": "dft", "known_error": "In 25 pure metals the vacancy's energy was 0.3 eV from the measured one on average and up to 1.1 eV off, and five vacancies other than O's in compounds with a gap were 0.2 to 1.1 eV too low; no alloy or metallic compound was checked, and of magnetic compounds only two oxides, whose O vacancies were 0.3 and 0.9 eV too high."}, "notes": ["It is in a supercell of 64 atoms that repeats every 11.2 Å.", "In the compound the chemical potential of Ag is at most its element's, and wherever it is lower, the vacancy costs less by as much.", "This functional tends to spread holes that may really be localised, with a distortion and a deep level, and no starting structure was made to localise a single one.", "Only the neutral defect was calculated, though in a crystal with a gap a charged one may cost less.", "The remaining notes are on the crystal's structure and ground state.", "r²SCAN puts Cu's and Ag's filled d levels too high, so such a compound's gap is typically 0.6 to 1.1 eV too narrow, and can close."], "caution": "Some of these results are doubtful; see the notes after them.", "structure": {"cell": {"a": 8.005, "b": 7.876, "c": 7.055, "beta": 124.02}, "sites": [["Ag", "4b", 0, 0.2284, 0], ["Cd", "2a", 0.4811, 0, 0.4862], ["Si", "2a", 0.9773, 0, 0.4823], ["Se", "2a", 0.321, 0, 0.7285], ["S", "2a", 0.8676, 0, 0.6972], ["S", "4b", 0.3756, 0.2827, 0.2621]], "relaxed_in": "r²SCAN", "starting_structure": "a calculated one from the Open Quantum Materials Database"}, "values": {"formation_energy_with_its_atom_put_in_its_element_eV": 0.65, "the_same_with_no_atom_moved_eV": 0.97, "element_as": "fcc Ag (space group Fm-3m)", "change_of_net_moment_muB": null}, "ground_state": {"method": "r²SCAN", "program": "dft", "energy_above_hull_meV_per_atom": 25, "magnetic_order": "none"}, "notes_on_the_results": {"notes": ["Relaxing moves the nearest atoms: 3 S by 0.17 Å inwards; 1 Se by 0.22 Å inwards.", "It has no moment in this cell, where both spins share an odd number of electrons equally, though a lone vacancy would have at least one unpaired. The crystal's gap in r²SCAN is 1.22 eV, and the vacancy leaves 1.0 holes in the valence band or near it. Electrons or holes crowd the band of so small a cell, and an estimate of that, 0.07 eV, has been taken off the energy.", "A learned potential (PET-OMat) gave DFT its first guess, and found no other low minimum by pushing the atoms around this vacancy."]}, "run_times": {"this_property": ["The learned potential PET-OMat, relaxations of a supercell with a vacancy (63 atoms, 1 defect position): 53 s on 16 vCPUs (AMD EPYC).", "r²SCAN relaxation in a fixed cell, 2 runs (9 k-points): 53 s (63 atoms, 4 steps) and 61 s (64 atoms, 6 steps) on 16 vCPUs (AMD EPYC).", "r²SCAN single point, 4 runs (63 atoms): from 33 s (9 k-points) to 67 s (9 k-points, spin-polarised) on 16 vCPUs (AMD EPYC), summing to 3.3 min.", "r²SCAN single point, 2 runs (8 atoms): 6 s (72 k-points) and 14 s (96 k-points) on 4 vCPUs (AMD EPYC).", "Together these used 99 vCPU-minutes.", "Its runs, timed or not, include those on the perfect crystal, but not any shared ones behind its element's energy."]}}